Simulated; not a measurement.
{"formula": "HfS3", "space_group": "Cmcm", "property": "relaxed structure and formation energy", "method": {"name": "r²SCAN+rVV10", "program": "dft", "known_error": "On layered crystals in our tests, it missed measured formation enthalpies by 0.08 eV per atom and volumes by 1.9% on average. Its competing phases and elements may have used one too. Put on one zero, their energies agreed within 0.13 meV per atom in nine of ten, but about one magnetic run in fifty ended in another state."}, "notes": ["A learned potential took the relaxation's first steps, and DFT finished it. No distortion of lower symmetry was looked for, except any that an order of spins or orbitals brings, so the crystal may be unstable against one.", "The values with spin–orbit coupling rest on a further run, with no atom moved. All the others leave it out.", "The hull is built from a list of measured and predicted phases of these elements, in the same method. Most of those were relaxed by a learned potential and then loosely by DFT, which in a few left the potential's cell as it was.", "In our tests the cohesive energies of 22 transition metals missed by 0.4 eV per atom on average, and a compound carries its elements' errors in proportion.", "A label such as S1 counts that element's sites, in the structure's order.", "The formation energy is relative to hcp Hf and orthorhombic S₈.", "The gap in r²SCAN+rVV10 is typically 20 to 30% too narrow, by our tests."], "caution": "Some of these results are doubtful; see the notes after them.", "structure": {"cell": {"a": 5.1, "b": 18.193, "c": 3.596}, "sites": [["Hf", "4c", 0, 0.1742, 0.25], ["S", "4c", 0, 0.7239, 0.25], ["S", "8g", 0.2042, 0.9111, 0.25]], "relaxed_in": "r²SCAN+rVV10", "before_relaxation": {"source": "a calculated one from the Alexandria database", "space_group": "Cmcm", "cell": {"a": 5.148, "b": 19.709, "c": 3.612}, "sites": [["Hf", "4c", 0, 0.1799, 0.25], ["S", "4c", 0, 0.7257, 0.25], ["S", "8g", 0.2027, 0.8991, 0.25]]}}, "values": {"formation_energy_eV_per_atom": -1.386, "energy_above_hull_meV_per_atom": 8, "cohesive_energy_eV_per_atom": 5.36, "band_gap_eV": 1.23, "gap_is_direct": true, "least_direct_gap_eV": 1.23, "density_g_per_cm3": 5.47, "volume_Å3_per_atom": 20.85, "magnetic_order": "none", "formation_energy_with_spin_orbit_eV_per_atom": -1.382, "band_gap_with_spin_orbit_eV": 1.23, "least_direct_gap_with_spin_orbit_eV": 1.23, "dimensions_of_bonding": 2, "is_polar": false, "nearest_neighbours_Å": {"S–S": 2.08, "Hf–S": 2.58}, "neighbours": {"Hf": "8 S (2 at 2.58, 4 at 2.59 and 2 at 2.71 Å)", "S1": "4 Hf (2 at 2.58 and 2 at 2.71 Å)", "S2": "1 S at 2.08 Å and 2 Hf at 2.59 Å"}, "shortest_distances_of_other_pairs_Å": {"Hf–Hf": 3.6}, "lowest_mixture_of_other_formulas": [{"formula": "HfS2", "space_group": "P-3m1", "share_of_atoms": 0.75, "formation_energy_eV_per_atom": -1.806, "structure_is_from": "the Materials Project"}, {"formula": "S", "share_of_atoms": 0.25}], "energy_above_that_mixture_meV_per_atom": -31}, "measured": ["Measured on HfS3 (P21/m): band gap 1.95 eV.", "Measured on HfS3 (P21/m): density 5.7 g/cm³.", "Measured on HfS3 (ZrSe3 type, P21/m): optical gap 1.95 eV (diffuse reflectance spectroscopy).", "Measured on HfS3 (ZrSe3 type, P21/m): optical gap 2.8 eV (optical absorption).", "Measured on HfS3 (monoclinic ZrSe3-type, P21/m): smallest direct gap 2.3 eV (nanostructure, UV-vis-NIR absorption)."], "notes_on_the_results": {"notes": ["In a separate calculation of its elastic constants at 0 K, a strain lowered the structure's energy, so it came out mechanically unstable. These values are for it undistorted.", "The strongest bonds, judged by their lengths, form layers, and the shortest contact between those is S–S at 3.70 Å.", "The crystal lies 8 meV per atom above another structure of this formula, one from the Materials Project in space group P2_1/m. That structure has a formation energy of −1.393 eV per atom and 20.5 Å³ per atom, and is listed with 8 atoms in its primitive cell. On its own mesh of k-points, that structure's gap is 1.4 eV in r²SCAN+rVV10. The Materials Project or the COD lists a sample in that space group.", "No moments survive from a start with parallel spins.", "The band gap is direct, at the zone-boundary point k = (0, 1, 0). Here k is in the reciprocal axes of the conventional cell."]}, "run_times": {"relaxation_and_ground_state": ["The learned potential PET-MAD, first guess at the structure, which DFT may not use (8 atoms): 13 s on 4 vCPUs (AMD EPYC).", "r²SCAN+rVV10 single point, 2 runs (8 atoms): 6 s (40 k-points) and 10 s (60 k-points, spin-polarised) on 4 vCPUs (AMD EPYC).", "r²SCAN+rVV10 relaxation (8 atoms, 60 k-points, 8 steps): 13 s on 4 vCPUs (AMD EPYC).", "r²SCAN+rVV10 relaxation (8 atoms, 224 k-points, 3 steps): 8 s on 16 vCPUs (AMD EPYC).", "r²SCAN+rVV10 single point with band energies, 2 runs (8 atoms, 60 k-points): 9 s (bands at 68 k-points) and 9 s (bands at 4 k-points) on 4 vCPUs (AMD EPYC).", "r²SCAN+rVV10+SOC single point with band energies (8 atoms, 40 k-points, bands at 10 k-points): 9 s on 16 vCPUs (AMD EPYC).", "Together these used 8.5 vCPU-minutes."]}}